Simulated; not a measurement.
{"formula": "Y2RhGa2", "space_group": "C2/m", "property": "orbital make-up of the electronic states", "method": {"name": "r²SCAN, with Löwdin's projections of the states", "program": "our DFT code", "known_error": "In our tests on 61 crystals, our DFT code and VASP agreed within 0.05 eV on a centre and 1 point on a share nine times in ten, but another choice of orbitals often changes a share by 10 to 60% of itself, and typically moves a centre by 0.1 eV, or by 0.3 for an early metal's d and 0.7 for a metal's p."}, "notes": ["Our DFT code projects the states on free atoms' orbitals, made orthogonal by Löwdin's method, and our own script averages over energy, so counts and shares are approximate.", "A shell's centre is the mean energy of the middle 80% of its filled states, over all its element's atoms, and its marks are the means around their 10% and 90% points. Its count includes its share of the bonds, so a formally empty shell has one too.", "Energies are from the Fermi level, and states are counted down to −12 eV, or −17 for Y 4d, Ga 4s and Ga 4p. A shell may have gaps between its marks, so its centre is a mean and needn't be a level. Weight in a distant band can pull a mark far out, and the centre too.", "Densities of states are of both spins, and are converged to about 5%, except beside narrow peaks and in dips. Those at the Fermi level are averaged over about 0.1 eV, so beside a steep edge they take in its tail.", "The rest of the states lies in shells that aren't named, such as most elements' outer s, or in no orbital, as between the atoms. Most metals' empty p shells aren't projected on, so their neighbours' counts and shares take in part of that weight.", "The d shell of Y is wide enough to take in part of the neighbours' states, so its weight in the filled states and at the Fermi level can be too high."], "structure": {"cell": {"a": 10.874, "b": 4.236, "c": 10.384, "beta": 117.96}, "sites": [["Y", "4i", 0.0061, 0, 0.3287], ["Y", "4i", 0.1868, 0, 0.1159], ["Rh", "4i", 0.2751, 0, 0.6369], ["Ga", "4i", 0.3549, 0, 0.4405], ["Ga", "4i", 0.4834, 0, 0.1159]], "relaxed_in": "r²SCAN", "starting_structure": "a calculated one from the Alexandria database"}, "values": {"filled_shells": {"Y 4d": {"electrons_per_atom": 1.9, "centre_eV": -1.93, "lower_mark_eV": -5.9, "upper_mark_eV": -0.3}, "Rh 4d": {"electrons_per_atom": 8.3, "centre_eV": -2.42, "lower_mark_eV": -3.8, "upper_mark_eV": -1.2}, "Ga 4s": {"electrons_per_atom": 1.1, "centre_eV": -6.48, "lower_mark_eV": -8.0, "upper_mark_eV": -2.9}, "Ga 4p": {"electrons_per_atom": 2.3, "centre_eV": -2.12, "lower_mark_eV": -4.9, "upper_mark_eV": -0.4}}, "states_at_the_fermi_level_per_eV_per_atom": 0.46, "mean_states_per_eV_per_atom_in_ranges_from_the_fermi_level": {"−1.5 to 0 eV": 0.72, "−0.3 to 0 eV": 0.69, "0 to 0.3 eV": 0.44, "0 to 1.5 eV": 0.6}, "shares_at_the_fermi_level_percent": {"Y 4d": 46, "Ga 4p": 33, "Rh 4d": 13, "Ga 4s": 2, "the rest": 6}, "states_at_the_fermi_level_per_eV_per_atom_of_its_element": {"Y 4d": 0.53, "Rh 4d": 0.29, "Ga 4s": 0.019, "Ga 4p": 0.38}}, "ground_state": {"method": "r²SCAN", "program": "our DFT code", "energy_above_hull_meV_per_atom": 18, "magnetic_order": "none"}, "notes_on_the_results": {"notes": ["Within 1.5 eV of the Fermi level the density of states, per eV and atom and averaged over about 0.1 eV, is highest (0.89) at −0.30 eV. Within 1.5 eV of the Fermi level it is lowest (0.40) at +0.10 eV."]}, "run_times": {"this_property": ["Our DFT code, r²SCAN single point with density of states (10 atoms, 9×9×9 k-mesh, 17×17×17 k-mesh for the density of states): 2.0 min on 16 vCPUs (AMD EPYC)."]}}